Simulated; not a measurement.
{"formula": "CePt4B", "space_group": "P6/mmm", "property": "a calculation that gave no result", "of": {"calculation": "magnetocrystalline anisotropy", "settings": {"functional": "r2SCAN", "self-consistent": false}}, "method": {"name": "magnetocrystalline anisotropy, for the crystal as relaxed in r²SCAN", "program": "dft"}, "notes": ["The remaining notes are on the crystal's structure and ground state.", "r²SCAN leaves the 4f electron of trivalent Ce at the Fermi level, which can make an insulator a metal. A partly filled 4f shell has several states in r²SCAN, and a calculation can end in one that is up to 0.1 eV per atom above the lowest.", "r²SCAN can give a metal moments that are too large, or that the real one lacks, and can choose the wrong order."], "caution": "The crystal's structure or ground state is in some doubt; see the notes after the results.", "structure": {"cell": {"a": 5.464, "c": 7.665}, "sites": [["Ce", "1a", 0, 0, 0], ["Ce", "1b", 0, 0, 0.5], ["Pt", "2c", "1/3", "2/3", 0], ["Pt", "6i", 0.5, 0, 0.3], ["B", "2d", "1/3", "2/3", 0.5]], "relaxed_in": "r²SCAN", "starting_structure": "a calculated one from the Materials Project"}, "ground_state": {"method": "r²SCAN", "program": "dft", "energy_above_hull_meV_per_atom": 19, "magnetic_order": "ferromagnetic", "kind_of_order_is_decided_in_this_method": false}, "notes_on_the_results": {"notes": ["The anisotropy is not settled, since the spins' response to spin–orbit coupling could not be solved.", "The remaining notes are on the crystal's structure and ground state.", "The magnetic order is undecided, since the lowest states are too close to rank with confidence.", "A further run with spin–orbit coupling ended with markedly other moments than the ground state's, which may or may not be the coupling's doing."]}, "run_times": {"this_calculation": ["r²SCAN single point with force-theorem magnetic anisotropy, stopped by an error (24 atoms, 108 k-points, spin-polarised): 2.8 min on 16 vCPUs (AMD EPYC)."]}}